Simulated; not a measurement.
{"material": "4 layers of MoSi₂N₄, stacked as AbBcBbA BcCaCcB AbBcBbA BcCaCcB", "series": ["4 layers of MoSi₂N₄: the stacking changes", "MoSi₂N₄ in alternating (ABA) stacking: the number of layers changes"], "method": "Plane-wave PAW DFT in VASP, with static nuclei and a dipole correction, for a free-standing stack. It's relaxed in r²SCAN+rVV10 at 550 eV and 15×15 k-points, and again in each of rev-vdW-DF2, optB86b-vdW and LDA, on that method's own lattice. The lattice is the lone layer's. HSE06-D3(BJ) gives single points on the r²SCAN+rVV10 structures, at 450 eV and 6×6 k-points. Levels are generalised Kohn–Sham ones, on the mesh and the lines of symmetry, or for HSE06 on its mesh and at the main method's edges and valleys. Spin–orbit coupling is left out unless it's named, and starts with spin were tried in r²SCAN+rVV10. Each layer's type of structure is assumed, and it may never have been made in that form. The stacking is chosen, and keeps its threefold symmetry. It needn't be the lowest. The FFT grids are set by hand, so that compared runs share them, and VASP warns wherever one is under its accurate size.", "definitions": "A stacking's letters are its planes' sites from the bottom, with capitals for the anions and a space between layers. Two layers are parallel if the sites run the same way from the first plane of each to its second. The binding energy is against the layers alone on the same lattice, per area of one interface, and a spacing is between the facing planes of atoms. The potential's step is the electrostatic potential in the vacuum above less that below, and so is positive where the dipole points up. An electron's vacuum level is that much higher below than above. The polarisation is the dipole per area, which is ε₀ times the step. The moved electrons are those that cross the middle of a gap as the layers are put together.", "known_errors": ["Against measurements, r²SCAN+rVV10's mean absolute error, as a share of their mean, is 16% for the steps of BN's and four dichalcogenides' parallel stacks of 2 to 6 layers (chiefly Wang et al., arXiv:2108.07659, and Cao et al., arXiv:2407.20303; 14 values, mostly too low; 18% in changes between like cases, with 13 of 16 the right way; mark met); 0.3% for hexagonal layers' lattice constants, against their bulk crystals' (11 values, mostly too high; 2.2% in changes between like cases, with 53 of 53 the right way; mark met); 1.6% for the distances between layers' middles, against their bulk crystals' (13 values, mostly too high; 3.4% in changes between like cases, with 67 of 67 the right way; mark met). The marks are our own, and were set beforehand.", "r²SCAN+rVV10's steps are 10% off measured ones in bilayers and 20% in thicker stacks, for BN and dichalcogenides. It puts MoS₂'s above those of WS₂, MoSe₂ and WSe₂, where the one study of all four puts it lowest.", "The LDA has no long-range dispersion. Its binding energies in an early sample of bilayers differ from r²SCAN+rVV10's by 34% (144 cases, mostly below, and 50% at worst).", "Band edges and gaps weren't checked against measurements. These methods' gaps, HSE06's included, are usually under a free layer's quasiparticle gap."], "layers": [{"layer": "MoSi₂N₄", "structure": "of MoSi₂N₄'s type", "r²SCAN+rVV10": {"own_lattice_constant_A": 2.891, "strain_percent": 0.0, "size_of_its_own_step_V": 0.0}}], "each_layer_against_the_one_below": ["parallel", "parallel", "parallel"], "lattice_constant_A": {"r²SCAN+rVV10": 2.891, "rev-vdW-DF2": 2.903, "optB86b-vdW": 2.903, "LDA": 2.878}, "binding_energy_meV_per_A2": {"r²SCAN+rVV10": 26.8, "LDA": 9.08}, "spacings_from_the_bottom_A": {"r²SCAN+rVV10": [2.991, 2.988, 2.991], "rev-vdW-DF2": [2.992, 2.99, 2.992], "optB86b-vdW": [2.985, 2.983, 2.985], "LDA": [2.998, 2.995, 2.998]}, "potential's_step_mV": {"r²SCAN+rVV10": 130.2, "rev-vdW-DF2": 136.0, "optB86b-vdW": 137.2, "LDA": 135.3, "HSE06-D3(BJ)": 126.1}, "methods_agree_on_its_sign": "yes", "polarisation_pC_per_m": {"r²SCAN+rVV10": 1.153, "rev-vdW-DF2": 1.204, "optB86b-vdW": 1.215, "LDA": 1.198, "HSE06-D3(BJ)": 1.117}, "rise_of_the_mean_potential_at_the_atoms_from_each_layer_to_the_next_mV": {"r²SCAN+rVV10": [129.6, -125.6, 122.9], "rev-vdW-DF2": [133.9, -130.9, 129.5], "rev-vdW-DF2 with spin–orbit coupling": [133.9, -130.9, 129.6], "optB86b-vdW": [135.0, -132.0, 131.0], "LDA": [133.5, -129.5, 127.8], "HSE06": [125.7, -121.8, 119.0]}, "electrons_moved_up_across_each_gap_1e12_per_cm2": {"r²SCAN+rVV10": [-2.64, 2.67, -2.65]}, "gap_eV": {"r²SCAN+rVV10": 1.739, "rev-vdW-DF2": 1.573, "rev-vdW-DF2 with spin–orbit coupling": 1.569, "optB86b-vdW": 1.574, "LDA": 1.571, "HSE06": 2.219}, "valence_and_conduction_edges_against_the_vacuum_above_eV": {"r²SCAN+rVV10": [-5.301, -3.562], "rev-vdW-DF2": [-5.405, -3.832], "rev-vdW-DF2 with spin–orbit coupling": [-5.406, -3.837], "optB86b-vdW": [-5.365, -3.791], "LDA": [-5.385, -3.814], "HSE06": [-5.713, -3.494]}, "their_places": {"r²SCAN+rVV10": ["Γ, with 10%, 11%, 74% and 5% on the layers from the bottom", "K, with 0%, 100%, 0% and 0% on the layers from the bottom"], "rev-vdW-DF2 with spin–orbit coupling": ["Γ, with 9%, 10%, 76% and 5% on the layers from the bottom", "K, with 0%, 100%, 0% and 0% on the layers from the bottom"], "HSE06": ["Γ, with 10%, 10%, 74% and 5% on the layers from the bottom", "K, with 0%, 100%, 0% and 0% on the layers from the bottom"]}, "r²SCAN+rVV10_structure": {"cell_A": [[2.5036, -1.4454, 0.0], [2.5036, 1.4454, 0.0], [0.0, 0.0, 52.0]], "fractional_positions": {"N": "0.0000 0.0000 0.1465; 0.3333 0.3333 0.1894; 0.3333 0.3333 0.2374; 0.0000 0.0000 0.2802; 0.3333 0.3333 0.3377; 0.6667 0.6667 0.3805; 0.6667 0.6667 0.4285; 0.3333 0.3333 0.4713; 0.0000 0.0000 0.5287; 0.3333 0.3333 0.5715; 0.3333 0.3333 0.6195; 0.0000 0.0000 0.6623; 0.3333 0.3333 0.7198; 0.6667 0.6667 0.7626; 0.6667 0.6667 0.8106; 0.3333 0.3333 0.8535", "Si": "0.3333 0.3333 0.1561; 0.3333 0.3333 0.2707; 0.6667 0.6667 0.3472; 0.6667 0.6667 0.4618; 0.3333 0.3333 0.5382; 0.3333 0.3333 0.6528; 0.6667 0.6667 0.7293; 0.6667 0.6667 0.8439", "Mo": "0.6667 0.6667 0.2134; 0.0000 0.0000 0.4045; 0.6667 0.6667 0.5955; 0.0000 0.0000 0.7866"}}, "run_times": ["r²SCAN+rVV10 relaxation in VASP, 3 runs (7 atoms): 217 to 278 s each on 16 vCPUs (AMD EPYC).", "r²SCAN+rVV10 relaxation in VASP, 2 runs (28 atoms): 491 to 1,866 s each on 32 vCPUs (AMD EPYC).", "r²SCAN+rVV10 single point and bands in VASP (28 atoms): 1,065 s on 32 vCPUs (AMD EPYC).", "rev-vdW-DF2 relaxation in VASP (7 atoms): 238 s on 8 vCPUs (AMD EPYC).", "rev-vdW-DF2 relaxation in VASP (28 atoms): 1,442 s on 32 vCPUs (AMD EPYC).", "rev-vdW-DF2 relaxation in VASP (7 atoms): 650 s on 16 vCPUs (AMD EPYC).", "rev-vdW-DF2 single point and bands in VASP (28 atoms): 555 s on 32 vCPUs (AMD EPYC).", "rev-vdW-DF2 single point and bands with spin–orbit coupling in VASP (28 atoms): 2,899 s on 32 vCPUs (AMD EPYC).", "optB86b-vdW relaxation in VASP (7 atoms): 247 s on 8 vCPUs (AMD EPYC).", "optB86b-vdW relaxation in VASP (28 atoms): 1,506 s on 32 vCPUs (AMD EPYC).", "optB86b-vdW relaxation in VASP (7 atoms): 90 s on 16 vCPUs (AMD EPYC).", "optB86b-vdW single point and bands in VASP (28 atoms): 670 s on 32 vCPUs (AMD EPYC).", "LDA relaxation in VASP (7 atoms): 139 s on 8 vCPUs (AMD EPYC).", "LDA relaxation in VASP (28 atoms): 780 s on 32 vCPUs (Intel Xeon).", "LDA relaxation in VASP (7 atoms): 63 s on 16 vCPUs (AMD EPYC).", "LDA single point and bands in VASP (28 atoms): 618 s on 32 vCPUs (AMD EPYC).", "r²SCAN+rVV10 single points with spin in VASP (28 atoms): 2,146 s on 32 vCPUs (AMD EPYC).", "r²SCAN+rVV10 single points of the layers, together and alone, in VASP (28 atoms): 1,053 s on 32 vCPUs (AMD EPYC).", "HSE06-D3(BJ) single point in VASP (28 atoms): 2,673 s on 32 vCPUs (AMD EPYC)."]}